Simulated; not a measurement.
{"property": "formation energy and charge levels of a defect in a 2D semiconductor or insulator", "host": "monolayer MoSe₂ (2H)", "formula": "MoSe2", "defect": "an interstitial of H inside the layer", "symbol": "H_i", "series": ["Interstitials in monolayer MoSe₂, with what is put in changing", "Monolayers with H as an interstitial, with the host changing"], "method": "Plane-wave PAW DFT in our DFT code, on a free-standing monolayer that repeats only in its plane, with no symmetry and no vibrations. r²SCAN+rVV10 made 73 rough relaxations in a cell of 48 sites at one k-point, from different sites, remade bonds, random moves and net spins, and from the lowest neutral shapes among 120 relaxations in the learned potential PET-MAD and in another. r²SCAN+rVV10 relaxed the lowest few at each charge in the main cell of 108 sites at Γ, and HSE06, which has no dispersion here, relaxed the lowest few of those, and each charge's shape at the next. r²SCAN+rVV10 also tried HSE06's lowest. rev-vdW-DF2 relaxed only r²SCAN+rVV10's lowest, or failing that HSE06's. Each of these three functionals has its own lattice, which is held. Forces were brought under 0.025 eV/Å. The charges from −2 to +2 were tried. The screened hybrid is a single point on HSE06's structure. It is r²SCAN with a share of exact exchange that follows the sheet's calculated screening, from 6% at short range to 100% at long range. Spin–orbit coupling is only in the values that name it, which are single points with any moment along the normal. Each listed charge's lowest state in the main cell was tested by our DFT code's search for lower electronic states. A charged cell is corrected to a lone defect by our own form of the dielectric-slab correction (after Komsa and others, Phys. Rev. X 4, 031044), with r²SCAN+rVV10's static polarisabilities and the far atoms' potentials.", "lab_check_and_known_error": "This kind missed its lab check for levels, sites and ionisation energies, and passed it for the type of doping. The levels were measured by tunnelling in Mo and W dichalcogenides on substrates, while these sheets are free, and are themselves uncertain by 0.1 to 0.35 eV. With spin–orbit shifts added, HSE06's one-electron levels missed 21 measured depths by 0.30 eV on average (14% of the gap, against a mark of 10%), mostly by being shallower, and ordered 87% of clearly different pairs rightly. Its charge transition levels missed 12 by 0.29 eV (15%), the screened hybrid's by 0.27 (14%), and both ordered only 55% rightly. HSE06 had the measured type of doping in 24 of 26 cases, and the site, shape or spin in 10 of 14, some of them measured on thicker crystals, and two hosts' ionisation energies missed by 3% on average. Before doubtful measurements were set aside those were 25 of 29, 10 of 15 and, for three hosts, 6%. No formation energy was checked against a measurement. In r²SCAN+rVV10, and mostly in Mo and W dichalcogenides, a cell about twice as large moved formation energies and levels by 0.02 eV on average (under 1% of the mean energy or gap), though a shallow carrier's can move by 0.2. In that functional VASP repeated 49 formation energies to 0.02 eV on average (0.7% of their mean size), and 99 levels to under 0.01 eV (0.3% of the gap). In 59 cases from across this kind, a search with three times the starts found an HSE06 state that was over 0.1 eV lower (4% of a typical gap) at 10 of 195 charges, by up to 0.85 eV, though at none in a Mo or W dichalcogenide.", "definitions": "A defect counts as named while its guests stay near their sites and no other atom leaves its own by most of a bond. Other defects of the same atoms, such as swaps, weren't searched in full. Charge transition levels are thermodynamic, between the lowest shapes and spins found at each charge, and include the weakly screened energy of charging a sheet in vacuum. Of the band gaps, only the screened hybrid's and G₀W₀'s have that energy too, so a level just beyond another method's edge (a negative depth) can be inside a free sheet's gap. The screened hybrid's depths can be a few tenths of an eV too large, as its gap is mostly wider than G₀W₀'s and lacks spin–orbit coupling. A substrate or a dielectric would narrow the gap, and make donors and acceptors shallower. A carrier spreads over the cell if its mean weight on the outer half of the atoms is over 60% of that on all. A charge that is only such a carrier isn't counted, and a method that doesn't hold a charge has no value for its levels. A defect that is positive at mid-gap acts as a donor, and one that is negative as an acceptor, while a neutral one may still be a deep trap. There two charges are given where a level lies within 0.1 eV, and a neutral defect's spread carrier counts as given up. The screening length is 2π times the in-plane polarisability. One-electron levels are Kohn–Sham eigenvalues above that method's valence band, aligned by the far atoms with no charge correction. They're among the ten bands on either side of the last filled one, less those that spread over the cell. Without spin or spin–orbit coupling each holds two electrons. HSE06's solid reservoirs have r²SCAN+rVV10's cells, which are scaled to its own minimum unless they hold layers, chains or molecules. In a limit that is rich in one of the host's elements, the monolayer sets the other's, and no further compound is considered. A method in which the monolayer is unstable against its elements has no such limits. Heights count from the bent sheet, and nearest atoms are in Å from the defect's middle, with z along the normal. Moments are Hirshfeld's. A small v is a vacancy.", "notes": ["H_i(-1) has another spin within 0.05 eV in HSE06, so its spin is undecided.", "At the charge +2, r²SCAN+rVV10 didn't hold a further hole at the defect.", "At the charge -2, HSE06 didn't hold a further electron at the defect."], "host_values": {"lattice_constants_Å": {"HSE06": [3.281], "r²SCAN+rVV10": [3.304], "rev-vdW-DF2": [3.304]}, "bonds_in_HSE06_Å": {"Mo–Se": [2.51]}, "band_gap_eV": {"HSE06": 1.98, "screened hybrid": 2.44, "r²SCAN+rVV10": 1.57, "rev-vdW-DF2": 1.49, "r²SCAN+rVV10 with spin–orbit coupling": 1.46, "G₀W₀ from r²SCAN, on HSE06's structure": 2.18}, "valence_band_from_the_vacuum_eV": {"HSE06": -5.72, "screened hybrid": -5.99, "r²SCAN+rVV10": -5.58, "rev-vdW-DF2": -5.53, "r²SCAN+rVV10 with spin–orbit coupling": -5.48}, "static_screening_length_in_r²SCAN+rVV10_Å": 49.5, "carriers_trapped_by_the_perfect_sheet": {"about": "In the same cells and methods, the sheet with no defect was searched for a pair of holes or of electrons that traps itself, from joined atoms and broken bonds, and in HSE06 for a single carrier, from a few distortions. A positive depth means that they are lower trapped than in the band, and a negative one that the state is metastable. No barrier to trapping was calculated, and none of this was checked against a measurement.", "states": [{"carriers": "an electron", "structure_in_HSE06": "No bond is made or broken. The largest moment is 0.53 μB, on Mo.", "transition": "(0/-1)", "below_the_conduction_band_eV": {"HSE06": -0.29, "screened hybrid": -0.07}}]}, "formation_energy_eV_per_formula_unit": {"HSE06": -2.31, "r²SCAN+rVV10": -2.05, "rev-vdW-DF2": -1.85}}, "formation_energy_when_neutral_eV": {"from H₂ gas": {"HSE06": 1.29, "r²SCAN+rVV10": 1.27, "rev-vdW-DF2": 1.28}}, "energy_released_as_the_free_neutral_atom_joins_the_sheet_eV": {"HSE06": 0.97, "r²SCAN+rVV10": 1.07, "rev-vdW-DF2": 1.15}, "charge_with_the_Fermi_level_at_mid_gap": {"HSE06": "+1", "screened hybrid": "+1", "r²SCAN+rVV10": "+1", "rev-vdW-DF2": "+1"}, "charges_stable_within_the_gap": {"HSE06": [1, 0], "screened hybrid": [1, 0, -1]}, "charge_transition_levels": [{"transition": "(+1/0)", "from_the_vacuum_eV": {"HSE06": -4.51, "screened hybrid": -4.49, "r²SCAN+rVV10": -4.53, "rev-vdW-DF2": -4.52, "r²SCAN+rVV10 with spin–orbit coupling": -4.53}, "above_the_valence_band_eV": {"HSE06": 1.21, "screened hybrid": 1.49, "r²SCAN+rVV10": 1.05, "rev-vdW-DF2": 1.01, "r²SCAN+rVV10 with spin–orbit coupling": 0.95}, "below_the_conduction_band_eV": {"HSE06": 0.77, "screened hybrid": 0.94, "r²SCAN+rVV10": 0.52, "rev-vdW-DF2": 0.48, "r²SCAN+rVV10 with spin–orbit coupling": 0.51}}, {"transition": "(0/-1)", "from_the_vacuum_eV": {"HSE06": -3.73, "screened hybrid": -3.72, "r²SCAN+rVV10": -3.79, "rev-vdW-DF2": -3.81, "r²SCAN+rVV10 with spin–orbit coupling": -3.79}, "above_the_valence_band_eV": {"HSE06": 2.0, "screened hybrid": 2.27, "r²SCAN+rVV10": 1.79, "rev-vdW-DF2": 1.72, "r²SCAN+rVV10 with spin–orbit coupling": 1.69}, "below_the_conduction_band_eV": {"HSE06": -0.02, "screened hybrid": 0.17, "r²SCAN+rVV10": -0.22, "rev-vdW-DF2": -0.23, "r²SCAN+rVV10 with spin–orbit coupling": -0.23}}], "agreement_of_the_methods": "HSE06, r²SCAN+rVV10 and rev-vdW-DF2 agree on the sign of the formation energy from the elements, and span 0.02 eV, or 2% of the largest. HSE06, screened hybrid, r²SCAN+rVV10 and rev-vdW-DF2 agree on its charge at mid-gap. From the vacuum, the 4 functionals' (+1/0) levels span 0.04 eV, or 2% of HSE06's gap. From the vacuum, the 4 functionals' (0/-1) levels span 0.09 eV, or 5% of HSE06's gap.", "states": [{"charge": 1, "method": "HSE06", "net_spin_μB": 0, "structure": "One H lies in the sheet's middle plane, in a hollow, with 3 Mo at 1.90 Å.", "Bader_charges_e": ["H -0.34"], "one_electron_levels_in_the_gap_eV": {"HSE06": [], "r²SCAN+rVV10 with spin–orbit coupling": ["1.36 (×2): empty"]}, "charge_correction_eV": 0.72, "nearest_atoms": ["H 0.00 0.00 0.00", "Mo 1.64 -0.95 0.00", "Mo -1.64 -0.95 0.00", "Mo 0.00 1.90 0.00", "Se 1.67 0.96 1.67", "Se -1.67 0.97 1.67", "Se 0.00 -1.93 1.67", "Se 1.67 0.96 -1.67", "Se -1.67 0.96 -1.67", "Se 0.00 -1.93 -1.67", "Mo -3.29 1.90 0.00", "Mo 0.00 -3.80 0.00", "Mo 3.29 1.90 0.00"]}, {"charge": 0, "method": "HSE06", "net_spin_μB": 1, "structure": "One H lies in the sheet's middle plane, bridging two atoms, with 2 Mo at 1.84 Å.", "largest_moments_μB": ["Mo 0.78", "Mo 0.09", "Mo 0.09"], "Bader_charges_e": ["H -0.28"], "one_electron_levels_in_the_gap_eV": {"HSE06": ["0.79: up, filled, 62% on Mo, 31% on Se, 7% on H"], "r²SCAN+rVV10 with spin–orbit coupling": ["0.98: filled"]}, "nearest_atoms": ["H 0.00 0.00 0.00", "Mo 1.62 -0.87 0.00", "Mo -1.62 -0.87 0.00", "Mo 0.00 2.24 0.00", "Se 0.00 -1.84 1.69", "Se 0.00 -1.84 -1.68", "Se -1.62 1.10 1.64", "Se -1.62 1.10 -1.64", "Se 1.62 1.10 1.64", "Se 1.62 1.10 -1.64", "Mo 0.00 -3.70 0.00", "Mo 3.27 2.05 0.00", "Mo -3.27 2.05 0.00"]}, {"charge": -1, "method": "HSE06", "net_spin_μB": 2, "structure": "One H lies in the sheet's middle plane, with 3 Mo at 1.72, 2.20 and 2.22 Å.", "largest_moments_μB": ["Mo 0.78", "Mo 0.78", "Mo 0.31", "Mo 0.12", "Mo -0.07", "Mo -0.07"], "Bader_charges_e": ["H -0.20"], "one_electron_levels_in_the_gap_eV": {"HSE06": ["0.95: up, filled, 62% on Mo, 29% on Se, 9% on H", "1.00: up, filled, 64% on Mo, 31% on Se, 5% on H"], "r²SCAN+rVV10 with spin–orbit coupling": ["1.05: filled", "1.27: filled"]}, "charge_correction_eV": 0.73, "nearest_atoms": ["H 0.00 0.00 0.00", "Mo -1.50 -0.85 0.00", "Mo 2.01 -0.90 0.00", "Mo 0.21 2.21 0.00", "Se 0.24 -1.77 1.65", "Se 0.24 -1.77 -1.65", "Se -1.42 1.11 1.64", "Se -1.42 1.11 -1.64", "Se 1.84 1.07 1.62", "Se 1.84 1.07 -1.62", "Mo 0.24 -3.67 0.00", "Mo -3.07 2.06 0.00"], "next_states_found": [{"higher_by_eV": {"HSE06": 0.03}, "net_spin_μB": 0, "structure": "One H lies in the sheet's middle plane, leaning from its nearest atom, with 1 Mo at 1.66 Å. Its moments are opposed (a broken-symmetry state), so this isn't a true gap between multiplets."}, {"higher_by_eV": {"HSE06": 0.21}, "net_spin_μB": 0, "structure": "One H lies in the sheet's middle plane, leaning from its nearest atom, with 1 Mo at 1.63 Å."}]}], "run_times": ["r²SCAN+rVV10 single point in our DFT code (48 atoms): 16 s on 4 vCPUs (AMD EPYC).", "r²SCAN+rVV10 rough relaxations of the search, up to eight in turn, in our DFT code, 17 runs (49 atoms): 39 to 1,493 s each on 4 vCPUs (AMD EPYC, Intel Xeon).", "relaxations with a learned potential, and not DFT (49 atoms): 11 s on one shared H100.", "relaxations with the learned potential PET-MAD, and not DFT (49 atoms): 80 s on 16 vCPUs (Intel Xeon).", "r²SCAN+rVV10 single point in our DFT code, 5 runs (108 to 109 atoms): 47 to 146 s each on 16 vCPUs (AMD EPYC, Intel Xeon).", "r²SCAN+rVV10 relaxation in our DFT code, 13 runs (109 atoms): 106 to 704 s each on 16 vCPUs (AMD EPYC, Intel Xeon).", "HSE06 single point in our DFT code (108 atoms): 20 s on one H200.", "HSE06 relaxation in our DFT code, 9 runs (109 atoms): 13 to 37 s each on one H200.", "HSE06 relaxation in our DFT code (109 atoms): 1,394 s on 16 vCPUs (AMD EPYC).", "HSE06 search for a lower electronic state in our DFT code, 3 runs (109 atoms): 60 to 70 s each on one H200.", "r²SCAN+rVV10 search for a lower electronic state in our DFT code, 4 runs (109 atoms): 441 to 1,309 s each on 16 vCPUs (AMD EPYC, Intel Xeon 6975P-C).", "screened hybrid single point in our DFT code (108 atoms): 43 s on one H200.", "screened hybrid single point with a search for a lower electronic state in our DFT code, 3 runs (109 atoms): 57 to 138 s each on one H200.", "rev-vdW-DF2 single point in our DFT code (108 atoms): 37 s on 16 vCPUs (AMD EPYC).", "rev-vdW-DF2 relaxation with a search for a lower electronic state in our DFT code, 3 runs (109 atoms): 96 to 398 s each on 16 vCPUs (AMD EPYC).", "r²SCAN+rVV10 spin–orbit single point in our DFT code (108 atoms): 20 s on one H200.", "r²SCAN+rVV10 spin–orbit single point with a search for a lower electronic state in our DFT code, 3 runs (109 atoms): 27 to 53 s each on one H200."]}